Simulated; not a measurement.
{"material": "amorphous As₁₄Sn₁₁Te₇₅", "nominal_atomic_percent": {"As": 14.0, "Sn": 11.0, "Te": 75.0}, "how_its_cells_were_made": "A learned potential (a NEP) cooled 6 melts of about 100 atoms (starting temperature 1200 K) at 0.7 K/ps, under 0.3 GPa, and another, PET-MAD, annealed them. VASP, in r²SCAN+rVV10 without spin, then relaxed each glass's atoms and volume at 0 K. The melts were cooled under a load, which was chosen to bring six trial glasses near their measured densities. So fast a quench leaves more disorder than a real glass has, and the composition may really crystallise or unmix.", "cell": "Number 3 of 6. One cell's values scatter about the glass's.", "atoms_in_the_cell": {"As": 14, "Sn": 11, "Te": 75}, "structure": {"method": "A learned potential's quench, last relaxed in r²SCAN+rVV10 by our DFT code.", "cubic_cell_side_angstrom": 15.08, "positions_angstrom": {"As": [[4.42, 8.86, 8.88], [3.56, 1.11, 4.54], [14.89, 13.85, 10.1], [8.14, 7.4, 11.34], [10.84, 0.97, 14.22], [7.77, 10.9, 13.9], [14.09, 0.98, 10.97], [7.77, 14.15, 13.39], [8.38, 1.38, 14.06], [0.07, 2.24, 9.12], [13.01, 2.47, 7.82], [1.9, 1.55, 2.71], [10.68, 10.21, 4.6], [11.55, 6.72, 0.1]], "Sn": [[6.7, 1.92, 10.12], [4.8, 12.75, 9.14], [6.1, 5.55, 6.87], [10.1, 5.0, 7.15], [9.56, 12.81, 1.81], [12.37, 14.39, 4.71], [11.28, 8.62, 8.69], [6.95, 8.94, 3.62], [13.21, 9.31, 12.45], [7.99, 3.62, 4.04], [3.3, 10.09, 5.28]], "Te": [[2.84, 7.1, 5.18], [11.78, 4.16, 9.42], [14.88, 4.68, 10.14], [5.75, 6.22, 2.24], [4.87, 2.11, 0.81], [6.27, 10.27, 10.31], [1.02, 12.62, 13.9], [1.49, 6.98, 12.86], [11.11, 3.23, 4.88], [9.29, 0.4, 2.87], [14.26, 3.68, 13.21], [2.58, 10.64, 8.28], [6.83, 12.81, 0.44], [14.19, 8.66, 9.83], [0.19, 6.65, 4.46], [10.56, 9.98, 11.33], [14.91, 5.85, 7.17], [12.2, 6.93, 6.17], [5.73, 6.26, 11.01], [1.98, 5.06, 1.84], [6.61, 0.5, 3.55], [8.4, 11.47, 4.23], [11.69, 5.64, 3.63], [9.81, 1.38, 11.85], [11.11, 4.17, 0.81], [2.46, 4.98, 11.22], [2.63, 6.29, 7.89], [7.59, 14.15, 9.32], [11.66, 0.36, 8.71], [11.02, 13.43, 14.43], [4.7, 10.39, 2.59], [1.9, 10.12, 14.74], [1.42, 14.09, 2.37], [4.0, 2.53, 9.29], [3.8, 14.92, 14.78], [3.22, 7.68, 1.96], [2.19, 13.77, 11.23], [8.17, 11.4, 8.49], [1.67, 9.06, 11.0], [13.59, 12.54, 12.0], [5.45, 12.7, 6.14], [14.19, 3.79, 0.9], [11.92, 6.48, 12.57], [9.9, 10.1, 0.24], [8.35, 6.36, 5.16], [5.7, 8.83, 6.56], [8.65, 7.3, 8.72], [14.44, 10.04, 5.5], [12.16, 11.97, 3.23], [11.06, 11.08, 7.09], [13.75, 9.78, 1.14], [14.8, 14.69, 6.07], [9.25, 5.2, 12.31], [14.08, 6.84, 0.9], [6.47, 3.92, 12.28], [3.24, 4.03, 14.66], [2.89, 0.08, 8.69], [14.8, 12.14, 7.38], [8.68, 7.95, 1.45], [7.83, 3.07, 7.61], [0.67, 10.42, 3.03], [10.24, 0.12, 6.31], [11.29, 12.44, 10.23], [5.01, 4.39, 4.21], [6.21, 8.87, 14.34], [0.85, 1.46, 12.76], [5.38, 14.85, 12.44], [4.2, 10.35, 13.02], [2.22, 2.78, 6.06], [2.91, 13.65, 5.38], [6.67, 0.17, 6.49], [15.02, 2.31, 4.41], [8.21, 4.41, 1.24], [14.18, 14.19, 0.82], [12.75, 1.0, 2.49]]}}, "density": {"method": "The volume that VASP's r²SCAN+rVV10 gave after the learned potential's quench.", "known_error": "It was about 4% under the measured density in 32 chalcogenide glasses and films.", "g_per_cm3": 5.77}, "thermal_conductivity": {"method": "Calculated by the harmonic theory of Allen and Feldman, in r²SCAN+rVV10 without spin, by our plane-wave PAW DFT code. That relaxed the cell's atoms again at its volume, to 0.003 eV/Å, and found its force constants by perturbation theory, at 300 eV and Γ. They were interpolated to 4×4×4 wavevectors. The long-ranged forces of the Born charges are left out in this cell, where the filled and empty levels at that k-point, which may be a defect's, lie within 0.5 eV, and the levels there are smeared by 0.05 eV. A mode's diffusivity sums its couplings to the others by the heat flux, and we gave that sum's delta function a Gaussian's standard deviation of 0.27 meV, which is four spacings of the lower half of the modes. The modes have Bose–Einstein statistics, and the structure is frozen at every temperature. Anharmonicity, the long free paths of sound waves, any electrons' heat and a film's interfaces are left out.", "known_error": "It usually reads low, and it failed its check on changes. For about 35 chalcogenide glasses and films at room temperature, it gave a median of about 0.75 of the measured value, and 0.6 to 1.15 for eight in ten. Most bulk selenides read about 0.7, as did Ge₂Sb₂Te₅, the best-measured film, while one laboratory's films and two Te-rich glasses mostly read high. It followed the changes among bulk Ge–Ga–Se glasses, but among like tellurides it did worse than assuming none. Other temperatures are unchecked, and many such glasses soften or crystallise below 600 K.", "cautions": ["Some of these results are doubtful; see the notes after them."], "at_300_k_w_per_m_k": 0.143, "along_x_y_and_z_at_300_k_w_per_m_k": [0.158, 0.134, 0.137], "by_temperature_w_per_m_k": {"100 K": 0.136, "150 K": 0.14, "200 K": 0.142, "250 K": 0.143, "300 K": 0.143, "400 K": 0.143, "500 K": 0.144, "600 K": 0.144}, "notes_on_the_results": {"cautions": ["In this cell, some interpolated modes away from Γ are imaginary, and are left out."]}}, "run_times": ["r²SCAN+rVV10 relaxation, perturbation theory and Allen–Feldman sums in our DFT code (100 atoms): 3,165 s on 16 vCPUs (AMD EPYC)."]}